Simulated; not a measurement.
{"formula": "SrLa2Al2O7", "space_group": "I4/mmm", "property": "point defect", "of": {"defect": "La on Sr's site"}, "method": {"name": "DD-RSH-CAM supercell at one k-point, with the atoms held where r²SCAN left them after a search in PBEsol, and corrected for its size", "program": "VASP 6.6.1, with our DFT code for the band gap and the permittivities, and pydefect 0.10.1 for the correction"}, "notes": ["Charges from +1 to −1 were calculated, in a supercell of 108 atoms whose images lie 11.3 Å apart. There, at one mean-value k-point, away from Γ, VASP relaxed ten defect structures with PBEsol, and then, with r²SCAN, the best at each charge that the defect held. A relaxation stops, often at its first step in the second functional, once it is predicted to gain under 4 meV more in the first or 8 meV in the second, and that gain is counted. One that runs out of steps may have up to 50 meV left. The size correction (after Kumagai and Oba) uses a static permittivity of 20 to 26 by axis.", "Only the nearest neighbours are listed, so longer bonds may be left out.", "The remaining notes are on the crystal's structure and ground state.", "The gap in r²SCAN is typically 20 to 30% too narrow, by our tests."], "caution": "Some of these results are doubtful; see the notes after them.", "structure": {"cell": {"a": 3.751, "c": 20.582}, "sites": [["Sr", "2a", 0, 0, 0], ["La", "4e", 0, 0, 0.1801], ["Al", "4e", 0, 0, 0.4107], ["O", "2b", 0, 0, 0.5], ["O", "4e", 0, 0, 0.2992], ["O", "8g", 0, 0.5, 0.099]], "relaxed_in": "r²SCAN", "starting_structure": "a calculated one from the Materials Project"}, "values": {"host_band_gap_eV": 5.63, "stable_charges": [1, 0], "further_charges_may_be_stable": true, "transition_levels": [{"charges": "+1/0", "above_valence_band_eV": 5.61, "below_conduction_band_eV": 0.02, "kind": "shallow donor"}]}, "ground_state": {"method": "r²SCAN", "program": "our DFT code", "energy_above_hull_meV_per_atom": 8, "magnetic_order": "none"}, "notes_on_the_results": {"notes": ["VASP then ran DD-RSH-CAM on two of the defect's structures and on the perfect cell, with the atoms held. Those are the states that were stable in r²SCAN or might become so, with any other spin that lay lowest in PBEsol but that neither of the two could hold, and the hybrid hasn't tested any other charge. The valence-band top is the perfect cell's highest level, moved by r²SCAN's step from its k-point to the true top, and the gap of 5.6 eV is DD-RSH-CAM's by our DFT code. DD-RSH-CAM's share of exact exchange falls from 100% at short range to 25% at long range, which is the inverse of the crystal's electronic permittivity, and is half way between at 0.3 Å.", "As the Fermi level rises through the gap, the defect's charge goes from +1 to 0. (+1/0) is shallow: no deeper state of its electron was found, and a hydrogen-like model with a calculated band mass of 0.82 free-electron masses binds it by roughly 0.023 eV. No negative state was found to be stable in the gap.", "Counting from the valence-band top, the study from r²SCAN's energies, in HSE06's gap of 4.4 eV, has (+1/0) shallow, about 0.023 eV from the conduction-band bottom by a hydrogen-like model.", "At a charge of +1, it has 12 O at 2.60 to 2.74 Å and 8 Al at 3.25 Å, where Sr had 12 O at 2.65 to 2.77 Å and 8 Al at 3.23 Å.", "In DD-RSH-CAM some of the charge is in a band at a charge of 0, so that state is left out.", "Where La has a partly filled d or f shell, its levels are less sure, since its structures and spins come from semilocal functionals, and a hybrid too can misplace such a shell. Much of the conduction-band bottom lies on La, whose 4f levels r²SCAN misplaces, so the defect's levels are less sure than usual. At a charge of −1 the extra electrons spread widely from each of the search's usual starting structures that settled in PBEsol, whose conduction band lies too low. So four distorted starting structures were relaxed again at a k-point where that band lies 0.47 eV higher. None gave a settled structure with those electrons localised in the gap. A DX centre isn't ruled out.", "These further numbers aren't settled. A state at a charge of 0 isn't counted, since some of the charge is in a band. If it is counted, then by DD-RSH-CAM's own states, at +1 and 0, (+1/0) lies 0.23 eV below the conduction-band bottom. The energy of so spread an electron depends on the cell. At its one k-point, the perfect crystal's lowest empty level lies 0.31 eV above the conduction-band bottom, and the electron gains up to 0.40 eV by exchange with itself.", "A shallow level's depth isn't the hybrid's own, since the model takes its mass and permittivity from the study in r²SCAN. In our tests on nine oxides of Zn, Cd or main-group metals, DD-RSH-CAM's gap was always wider than the measured one, by 0.7 eV on average. So this gap may be too wide, and levels may lie nearer one edge or both than is given."], "on_the_method": {"known_error": "This sort of defect wasn't checked systematically, but donors' levels deeper than 0.1 eV were 0.4 eV from measured ones on average, and anion vacancies' 0.2 eV."}}, "run_times": {"this_property": ["Our DFT code, r²SCAN DFPT permittivity and Born charges with their ground state (12 atoms, 72 k-points, further k-points of its own for the field's response): 25 s on 4 vCPUs (Intel Xeon Platinum 8259CL).", "Our DFT code, RPA@r²SCAN dielectric matrix at one q-point with its ground state (12 atoms, 9 k-points, 1,300 empty bands, 150 eV screening cutoff): 18 s on 16 vCPUs (AMD EPYC).", "Our DFT code, DD-RSH-CAM single point (12 atoms, 49 k-points): 14 s on 16 vCPUs (AMD EPYC).", "Our DFT code, DD-RSH-CAM's screened stand-in single point with band energies (12 atoms, 49 k-points, bands at 4 k-points): 26 s on 16 vCPUs (AMD EPYC).", "Our DFT code, r²SCAN single point (12 atoms, 72 k-points): 7 s on 4 vCPUs (Intel Xeon Platinum 8488C).", "Our DFT code, HSE06 single point with band energies (12 atoms, 49 k-points, bands at 4 k-points): 49 s on 16 vCPUs (AMD EPYC).", "Our DFT code, r²SCAN single point with band energies (12 atoms, 144 k-points, bands at 4 k-points): 8 s on 4 vCPUs (Intel Xeon).", "Our DFT code, r²SCAN DFPT Γ-point phonons, permittivity and Born charges with their ground state (12 atoms, 72 k-points, further k-points of its own for the field's response): 82 s on 4 vCPUs (Intel Xeon Platinum 8124M).", "pydefect, finite-size charge corrections, 11 runs: 2 to 5 s each on 4 vCPUs, summing to 34 s.", "Its runs, timed or not, include those on the perfect crystal, and the semilocal search for the defect's structures."]}}